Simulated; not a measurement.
{"formula": "SrTaO2N", "space_group": "Pmc2_1", "property": "spin–orbit splittings at the band edges", "method": {"name": "r²SCAN with spin–orbit coupling", "program": "dft", "known_error": "In our tests on 11 semiconductors with no atom heavier than tellurium, r²SCAN's split-off energies were typically 5% under the measured ones (in Carrier and Wei, arXiv:cond-mat/0403409), while its gaps are usually too narrow, and its spin splittings have had only one test against measurement (Sakano et al., arXiv:1205.3005)."}, "notes": ["The bands, and so the gap, were made self-consistent with spin–orbit coupling, with no atom moved.", "Coordinates of k are in the reciprocal axes of the conventional cell.", "The remaining notes are on the crystal's structure and ground state.", "The gap in r²SCAN is typically 20 to 30% too narrow, by our tests."], "structure": {"cell": {"a": 3.973, "b": 5.775, "c": 5.77}, "sites": [["Sr", "2a", 0, 0.2352, 0], ["Ta", "2b", 0.5, 0.2665, 0.499], ["O", "2a", 0, 0.2288, 0.4699], ["O", "2b", 0.5, 0.015, 0.2035], ["N", "2b", 0.5, 0.4894, 0.7396]], "relaxed_in": "r²SCAN", "starting_structure": "a calculated one from the Alexandria database"}, "values": {"r²SCAN_gap_without_the_coupling_eV": 1.59, "r²SCAN_gap_with_the_coupling_eV": 1.52, "valence_top_at": "zone-boundary point k = (0.5, 0, 0)", "conduction_bottom_at": "near k = (0.03, 0, 0)", "valence_spin_splitting_meV": 0, "valence_spin_splitting_coefficient_α_eV_Å": "under 0.05", "conduction_spin_splitting_meV": 64, "conduction_spin_splitting_coefficient_α_eV_Å": 0.66}, "measured": ["Measured on SrTaO2N (alloy, I4/mcm): band gap 2.2 eV.", "Measured on SrTaO2N (I4/mcm): optical gap 2.1 eV (powder, diffuse reflectance onset).", "Measured on SrTaO2N (perovskite, I4/mcm): optical gap 2.1 eV (powder, from absorption onset wavelength, diffuse reflectance)."], "ground_state": {"method": "r²SCAN", "program": "dft", "energy_above_hull_meV_per_atom": 0, "magnetic_order": "none"}, "notes_on_the_results": {"notes": ["Without the coupling, neither edge is a threefold level that lies clear of the other bands, so no split-off energy is given.", "Spins at the valence edge: the band's two branches lie within 1 meV of each other. Near the zone-boundary point k = (0.5, 0, 0) they have no splitting that is linear in k, or one with a coefficient under 0.05 eV Å. The fit gives about 0.046, which is too small to be resolved here.", "Spins at the conduction edge: the band's two branches lie 64 meV apart. The edge lies 0.049 Å⁻¹ from Γ, where time reversal makes them meet, and 17 meV lower than the band there. Near Γ they part by 2αk, with a linear coefficient α of 0.66 eV Å along [1 0 0], 0.27 along [0 1 0], and next to nothing at right angles to both. The spins circle round the point at right angles to k, in Rashba's pattern. Their component along any one axis makes up at most 85% of their squared length, with each direction of k weighted by its splitting squared. Rashba's pattern makes up 86% of the spins' squared length, with the same weights."]}, "run_times": {"this_property": ["r²SCAN+SOC single point with band energies (10 atoms, 72 k-points, with a search for the band edges over many further k-points): 33 s on 16 vCPUs (Intel Xeon)."]}}